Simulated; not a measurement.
{"formula": "Mg3HgS4", "space_group": "P-43m", "property": "spin–orbit splittings at the band edges", "method": {"name": "r²SCAN with spin–orbit coupling", "program": "dft", "known_error": "In our tests on 11 semiconductors with no atom heavier than tellurium, r²SCAN's split-off energies were typically 5% under the measured ones (in Carrier and Wei, arXiv:cond-mat/0403409), while its gaps are usually too narrow, and its spin splittings have had only one test against measurement (Sakano et al., arXiv:1205.3005)."}, "notes": ["The bands, and so the gap, were made self-consistent with spin–orbit coupling, with no atom moved.", "The remaining notes are on the crystal's structure and ground state.", "The gap in r²SCAN is typically 20 to 30% too narrow, by our tests."], "values": {"r²SCAN_gap_without_the_coupling_eV": 2.4, "r²SCAN_gap_with_the_coupling_eV": 2.38, "valence_top_at": "Γ", "conduction_bottom_at": "Γ", "valence_split_off_energy_eV": 0.069, "valence_spin_splitting_meV": 0, "conduction_spin_splitting_meV": 0, "conduction_spin_splitting_coefficient_α_eV_Å": "under 0.05"}, "structure": {"cell": {"a": 5.724}, "sites": [["Mg", "3c", 0, 0.5, 0.5], ["Hg", "1a", 0, 0, 0], ["S", "4e", 0.2587, 0.2587, 0.2587]], "relaxed_in": "r²SCAN", "starting_structure": "a calculated one, made by putting other elements into a structure from the Materials Project or the Crystallography Open Database and relaxing it with the learned potential PET-OMat"}, "ground_state": {"method": "r²SCAN", "program": "dft", "energy_above_hull_meV_per_atom": 34, "magnetic_order": "none"}, "notes_on_the_results": {"notes": ["Without the coupling, the valence edge at Γ is a threefold level. With it, the edge there is fourfold, counting spins, and a twofold level lies 69 meV lower, which is the split-off energy.", "Without the coupling, the conduction edge isn't a threefold level that lies clear of the other bands, so it gets no split-off energy.", "Spins at the valence edge: the band's two branches lie within 1 meV of each other. At Γ the level is fourfold, or nearly, so no one linear coefficient describes it.", "Spins at the conduction edge: the band's two branches lie within 1 meV of each other. Near Γ they have no splitting that is linear in k, or one with a coefficient under 0.05 eV Å."]}, "run_times": {"this_property": ["r²SCAN+SOC single point with band energies (8 atoms, 54 k-points, with a search for the band edges over many further k-points): 12 s on 16 vCPUs (AMD EPYC)."]}}